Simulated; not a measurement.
{"formula": "Sr5PbTe6", "space_group": "C2/m", "property": "refractive index and optical absorption", "method": {"name": "r²SCAN with spin–orbit coupling, by independent particles, with the shift that would give HSE06's gap without the coupling, and without excitons, local fields or phonons", "program": "dft", "known_error": "In our tests it missed 15 measured gaps of compounds of Tl, Pb or Bi by 0.4 eV on average, mostly too low, and eight refractive indices were 4% too high."}, "notes": ["Each transition is smeared by 0.1 eV, which limits how well an onset is placed.", "The remaining notes are on the crystal's structure and ground state.", "The gap in r²SCAN+rVV10 is typically 20 to 30% too narrow, by our tests.", "With spin–orbit coupling a gap in r²SCAN+rVV10 is usually too narrow, so it needn't be nearer the real one than the gap without."], "values": {"refractive_index_at_long_wavelengths": 2.56, "electronic_permittivity": 6.53, "refractive_index_at_589_nm": 2.85, "birefringence_at_long_wavelengths": 0.002, "birefringence_at_589_nm": 0.007, "abbe_number": null, "onset_of_direct_absorption_at_1_per_μm_eV": 2.7, "onset_above_band_gap_eV": 0.23, "onset_of_direct_absorption_at_10_per_μm_eV": 2.92, "direct_absorption_at_589_nm_per_μm": 0, "efficiency_of_an_ideal_solar_cell_0.5_μm_thick_by_direct_absorption_percent": 7.9}, "structure": {"cell": {"a": 8.137, "b": 14.092, "c": 8.136, "beta": 109.47}, "sites": [["Sr", "2a", 0, 0, 0], ["Sr", "4g", 0, 0.3337, 0], ["Sr", "4h", 0, 0.1668, 0.5], ["Pb", "2d", 0, 0.5, 0.5], ["Te", "4i", 0.2521, 0, 0.7481], ["Te", "8j", 0.2481, 0.3347, 0.7484]], "relaxed_in": "r²SCAN+rVV10", "starting_structure": "a calculated one from the Alexandria database"}, "ground_state": {"method": "r²SCAN+rVV10", "program": "dft", "energy_above_hull_meV_per_atom": 10, "magnetic_order": "none"}, "notes_on_the_results": {"notes": ["Every transition is moved up by 0.32 eV, which without the coupling would make the least direct gap 3.11 eV, as in HSE06. The coupling narrows r²SCAN's least direct gap by 0.44 eV, to 2.35 eV, which the shift makes 2.67 eV. It narrows r²SCAN's band gap by 0.26 eV, and the same change turns the 2.74 eV in HSE06 into 2.47 eV.", "The polarisations' onsets lie close together: their spread, from where one reaches 1 per μm to where all do, is 0.03 eV.", "Up to 10 eV, the mean ε₂, smoothed by 0.1 eV, has a peak of 11 at 4.5 eV.", "The mean index rises by 0.3461 from 656 to 486 nm, for an Abbe number of 5.3, which doesn't count, since the crystal absorbs at or near those wavelengths.", "Sunlight (AM1.5G) offers 6.5 mA/cm² above the band gap of 2.47 eV, of which a film 500 nm thick on a mirror, with no reflection at its front, absorbs 4.0 by direct transitions. With only the radiative loss of a perfect absorber with that gap, a film's efficiency would be 7.9%.", "Without the coupling, by the same functional and shift, absorption would reach 1 per μm at 3.26 eV, which is 0.52 eV above its band gap of 2.74 eV; the index at 589 nm would be 2.74; the Abbe number would be 8.5; a film's efficiency would be 2.2%."]}, "run_times": {"this_property": ["r²SCAN single point, 2 runs (12 atoms): 16 s (3×3×3 k-mesh) and 40 s (100 k-points) on 4 vCPUs (Intel Xeon).", "r²SCAN single point with band energies, 2 runs (12 atoms, 3×3×3 k-mesh): 8 s (bands at 63 k-points) and 14 s (bands at 75 k-points) on 16 vCPUs (AMD EPYC).", "HSE06 single point with band energies (12 atoms, 3×3×3 k-mesh, bands at 6 k-points): 22 s on 16 vCPUs (AMD EPYC).", "r²SCAN+SOC single point with band energies (12 atoms, 3×3×3 k-mesh, with a search for the band edges over many further k-points): 21 s on 16 vCPUs (Intel Xeon).", "r²SCAN+SOC single point with independent-particle optics (12 atoms, 4×4×4 k-mesh, 8×8×8 k-mesh for the optics, 360 bands): 15 min on 16 vCPUs (Intel Xeon).", "r²SCAN single point with independent-particle optics (12 atoms, 4×4×4 k-mesh, 8×8×8 k-mesh for the optics, 180 bands): 1.9 min on 16 vCPUs (Intel Xeon).", "r²SCAN single point with independent-particle optics (12 atoms, 36 k-points, 180 bands, k·p interpolation between the k-points): 2.3 min on 4 vCPUs (Intel Xeon).", "Together these used 5.0 vCPU-hours."]}}